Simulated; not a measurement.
{"formula": "AgCu2AsS4", "space_group": "I-42m", "property": "point defect", "of": {"defect": "N on S's site"}, "method": {"name": "r²SCAN supercell at one k-point, searched from several starting structures in PBEsol, corrected for its size, and set against HSE06's band edges", "program": "VASP 6.6.1, with our DFT code for the band edges and the permittivity, and pydefect 0.10.1 for the correction", "known_error": "Twenty-four acceptors' levels were 0.26 eV from measured ones on average, and mostly too deep; formation energies were 0.5 eV off for Schottky and Frenkel pairs, nearly all in halides, and a like calculation of neutral oxygen vacancies was 0.8 eV off."}, "notes": ["N₂ is taken as no richer than at 1000 K and 1 bar, and all else is at 0 K.", "Only the nearest neighbours are listed, so longer bonds may be left out.", "The remaining notes are on the crystal's structure and ground state.", "r²SCAN puts Cu's and Ag's filled d levels too high, so such a compound's gap is typically 0.6 to 1.1 eV too narrow, and can close."], "caution": "Some of these results are doubtful; see the notes after them.", "values": {"host_band_gap_eV": 1.2, "stable_charges": [0, -1], "transition_levels": [{"charges": "0/-1", "above_valence_band_eV": 0.04, "below_conduction_band_eV": 1.16, "kind": "shallow acceptor"}], "formation_energy_with_fermi_level_at_valence_band_top_eV": {"0": 3.63, "-1": 3.67}, "formation_energy_with_fermi_level_in_mid_gap_eV": 3.07, "growth_for_these_energies": {"favours_the_defect": "most", "chemical_potentials_from_elements_at_0_K_eV": {"N": -1.03, "S": -0.01}, "in_equilibrium_with": ["the phases into which the crystal would decompose, in its place", "N₂ gas at 1000 K and 1 bar", "solid AgS₂ (structure by analogy)", "solid Ag₇AsS₆ from the Materials Project", "solid Ag₃AsS₄ from the Materials Project"]}}, "structure": {"cell": {"a": 5.53, "c": 10.172}, "sites": [["Ag", "2a", 0, 0, 0], ["Cu", "4d", 0, 0.5, 0.25], ["As", "2b", 0, 0, 0.5], ["S", "8i", 0.2265, 0.2265, 0.3661]], "relaxed_in": "r²SCAN", "starting_structure": "a calculated one from the Alexandria database"}, "ground_state": {"method": "r²SCAN", "program": "our DFT code", "energy_above_hull_meV_per_atom": 21, "magnetic_order": "none"}, "notes_on_the_results": {"notes": ["Charges from +1 to −1 were calculated, in a supercell of 48 atoms whose images lie 10.1 Å apart. There, at one mean-value k-point, away from Γ, VASP relaxed ten defect structures with PBEsol, and then, with r²SCAN, the best at each charge that the defect held. A relaxation stops, often at its first step in the second functional, once it is predicted to gain under 4 meV more in the first or 8 meV in the second, and that gain is counted. One that runs out of steps may have up to 50 meV left. The size correction (after Kumagai and Oba) uses a static permittivity of 12.1 to 13.4 by axis, from our DFT code's perturbation theory with r²SCAN. That functional gives this crystal a direct gap of only 0.41 eV, so the permittivity is a rough one, from a coarse k-mesh that avoids the points of high symmetry.", "Aligned by the mean electrostatic potential, HSE06's valence-band top lies 0.59 eV below r²SCAN's, and its conduction-band bottom 0.18 eV above r²SCAN's, whose gap is 0.43 eV with the supercell's settings. Unless it is said below, a deep level stays put while those edges move, so its depth changes by that edge's shift.", "The level (0/−1) is shallow: no deeper state of its hole was found by a search that began in PBEsol, and a hydrogen-like model with a calculated band mass of 0.47 free-electron masses binds it by roughly 0.04 eV.", "At a charge of −1, it has 1 As at 1.76 Å, 2 Cu at 1.96 Å and 1 Ag at 2.27 Å, where S had 1 As at 2.23 Å, 2 Cu at 2.29 Å and 1 Ag at 2.54 Å.", "These energies put the crystal 21 meV per atom above its competing phases of other formulas, which is within the functional's error, so it is taken as level with them, which narrows the chemical potentials' range or fixes them.", "These numbers aren't settled, and are only for information. With the Fermi level at the valence-band top, the formation energy came out at 4.94 eV at a charge of +1."]}, "run_times": {"this_property": ["Our DFT code, r²SCAN single point (8 atoms, 75 k-points): 4 s on 4 vCPUs (AMD EPYC 9R45).", "Our DFT code, HSE06 single point with band energies (8 atoms, 5×5×5 k-mesh, bands at 1 k-point): 59 s on 16 vCPUs (AMD EPYC).", "Our DFT code, r²SCAN single point with band energies (8 atoms, 147 k-points, bands at 4 k-points): 10 s on 4 vCPUs (AMD EPYC).", "Our DFT code, r²SCAN DFPT permittivity and Born charges with their ground state (8 atoms, 75 k-points): 13 min on 4 vCPUs (Intel Xeon Platinum 8488C).", "Our DFT code, r²SCAN DFPT Γ-point phonons with their ground state (8 atoms, 75 k-points): 22 min on 4 vCPUs (Intel Xeon 6975P-C).", "pydefect, finite-size charge corrections, 9 runs: 2 to 4 s each on 4 vCPUs, summing to 20 s.", "Its runs, timed or not, include those on the perfect crystal, and any on an element, but not those behind its hull of competing phases."]}}